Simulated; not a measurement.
{"formula": "Sr2SnSi", "space_group": "Amm2", "property": "optical response and colour of a metal", "method": {"name": "r²SCAN", "program": "dft", "known_error": "In our tests on 21 metals, its reflectance near 633 nm missed the measured one by 4 percentage points in the median, but by 19 to 28 in copper, TiN and AuAl₂, and in an earlier test by 38 in VN."}, "notes": ["The spectrum is that of independent particles, without local fields or spin–orbit coupling. The free electrons' damping isn't calculated, but taken as 0.1 eV. The transitions between bands are smeared by 0.1 eV, and their lifetimes, which would smooth peaks and dips, are left out.", "A reflectance is a flat surface's at normal incidence, and the colour is that of its mirror reflection in daylight. They and ε are means over polarisations. The film is free-standing and has that mean ε, and the sunlight is AM1.5G. The sphere is far smaller than the wavelength, and a value for a range is a mean over photon energy. The dip is the lowest clear local minimum from 390 to 750 nm, and its place is only rough.", "The lowest plasmon is taken as the first energy at which ε₁ rises through zero with an ε₂ under 2, or under 5 if that zero is sharp. The strongest peak of energy loss can lie far higher. Over 8 eV ε₁ often grazes zero, so the plasmon can be many eV wide, and another zero could have counted. Its energy hasn't been tested against measurement."], "structure": {"cell": {"a": 4.305, "b": 4.979, "c": 11.707}, "sites": [["Sr", "2a", 0, 0, 0], ["Sr", "2b", 0.5, 0, 0.2753], ["Sn", "2a", 0, 0, 0.705], ["Si", "2b", 0.5, 0, 0.5605]], "relaxed_in": "r²SCAN", "starting_structure": "a calculated one from the Open Quantum Materials Database"}, "values": {"unscreened_plasma_energy_of_free_electrons_eV": 2.38, "least_unscreened_plasma_energy_over_polarisations_eV": 1.58, "polarisation_of_plasmon_and_onset": "along a", "lowest_plasmon_eV": 11.64, "interband_onset_eV": null, "reflectance_percent": {"450 nm": 42, "550 nm": 45, "633 nm": 39, "650 nm": 38}, "permittivity_at_633_nm": {"ε1": 16, "ε2": 9.8}, "dip_in_reflectance": {"wavelength_nm": 480, "reflectance_percent": 41}, "interband_ε2": {"0.5 eV": 7.2, "0.75 eV": 11, "1 eV": 7.3, "1.25 eV": 3.9, "1.5 eV": 4.8, "2 eV": 11, "3 eV": 14, "5 eV": 5.4}, "colour_CIELAB": {"L*": 72, "a*": -3, "b*": 2, "C*": 3}, "sunlight_absorbed_by_an_opaque_piece_percent": 62, "daylight_through_a_10_nm_film_percent": 27, "width_of_hyperbolic_range_eV": 0.0, "absorption_of_a_small_sphere_in_water_um2_per_um3": {"400 to 700 nm": 9.9, "700 to 1350 nm": 5.6}, "mean_interband_ε2_from_800_to_2500_nm": 6.8}, "ground_state": {"method": "r²SCAN", "program": "dft", "energy_above_hull_meV_per_atom": 41, "magnetic_order": "none"}, "notes_on_the_results": {"notes": ["The free electrons' plasma energy is 2.38 eV (2.9 along a, 2.4 along b and 1.6 along c). The plasmon is given for light polarised along a, where the crystal conducts best. That polarisation's ε₁ first rises through zero at 0.82 eV, but with an ε₂ of 11 that is too damped to count as a plasmon. The lowest zero that is sharp, or has little loss, is the plasmon at 11.64 eV.", "Up to 8 eV, the mean ε₂ of the transitions between bands has local peaks of 11 at 0.8 eV, 18 at 2.3 eV and 14 at 3.1 eV. For light polarised along a, the ε₂ of the transitions between bands is already over 1 at 0.3 eV, the lowest energy that is looked at, so no onset is given. A clear window, in which it stays under 1 just above the plasmon, is looked for only where the plasmon lies under 5 eV.", "At 633 nm, by axis, ε is 22 + 16i along a, 10 + 4.0i along b and 16 + 9.0i along c. Depending on the polarisation, it reflects 48% along a, 30% along b and 40% along c, a contrast of 19 points by the unrounded values.", "Between 0.5 and 5 eV, a small sphere of it in water absorbs with its most prominent peak at 1.12 eV, where its cross-section for each volume is 8.7 μm² per μm³ and ε is −1.1 + 5.9i for the polarisation that absorbs most. By 5 eV that cross-section has risen further, to 90. The sphere's plasmon needs ε₁ near −3.5 and a small ε₂.", "From 2.41 eV to 4.19 eV, ε₁ is negative for one polarisation and positive for another, and that is the widest of several such stretches. But to count as hyperbolic it has to be larger in size than ε₂ in both, and no such range is 0.05 eV wide. Within that stretch it comes nearest at 3.33 eV, where ε is −4.8 + 11i along a, 5.0 + 12i along b and 1.5 + 15i along c."]}, "run_times": {"this_property": ["r²SCAN single point with independent-particle optics (4 atoms, 480 k-points, 240-point k-mesh for the optics, 66 bands, k·p interpolation between the k-points): 50 s on 4 vCPUs (AMD EPYC)."]}}